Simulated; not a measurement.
{"formula": "TmAsSe", "space_group": "Pnma", "property": "orbital make-up of the electronic states", "method": {"name": "r²SCAN, with Löwdin's projections of the states", "program": "our DFT code", "known_error": "In our tests on 61 crystals, our DFT code and VASP agreed within 0.05 eV on a centre and 1 point on a share nine times in ten, but another choice of orbitals often changes a share by 10 to 60% of itself, and typically moves a centre by 0.1 eV, or by 0.3 for an early metal's d and 0.7 for a metal's p."}, "notes": ["Our DFT code projects the states on free atoms' orbitals, made orthogonal by Löwdin's method, and our own script averages over energy, so counts and shares are approximate.", "A shell's centre is the mean energy of the middle 80% of its filled states, over all its element's atoms, and its marks are the means around their 10% and 90% points. Its count includes its share of the bonds, so a formally empty shell has one too.", "Energies are from the Fermi level, and states are counted down to −17 eV. A shell may have gaps between its marks, so its centre is a mean and needn't be a level. Weight in a distant band can pull a mark far out, and the centre too.", "Densities of states are of both spins, and are converged to about 5%, except beside narrow peaks and in dips. Those at the Fermi level are averaged over about 0.1 eV, so beside a steep edge they take in its tail.", "The rest of the states lies in shells that aren't named, such as most elements' outer s, or in no orbital, as between the atoms. Most metals' empty p shells aren't projected on, so their neighbours' counts and shares take in part of that weight.", "The d shell of Tm is wide enough to take in part of the neighbours' states, so its weight in the filled states and at the Fermi level can be too high.", "These states are calculated without spin–orbit coupling, which would split Se 4p.", "The remaining notes are on the crystal's structure and ground state.", "Tm is calculated as trivalent, with its 4f electrons held in the core, so their moment and levels are left out. Its PAW file is pslibrary's, regenerated with an added f projector that was set by agreement with VASP.", "Tm's empty 4f level may really lie below the conduction band, and narrow the gap."], "caution": "The crystal's structure or ground state is in some doubt; see the notes after the results.", "values": {"filled_shells": {"Tm 5d": {"electrons_per_atom": 2.0, "centre_eV": null, "lower_mark_eV": null, "upper_mark_eV": -1.1}, "As 4s": {"electrons_per_atom": 1.7, "centre_eV": -10.9, "lower_mark_eV": -13.6, "upper_mark_eV": -5.2}, "As 4p": {"electrons_per_atom": 3.4, "centre_eV": null, "lower_mark_eV": null, "upper_mark_eV": -1.1}, "Se 4p": {"electrons_per_atom": 4.6, "centre_eV": -2.89, "lower_mark_eV": -4.8, "upper_mark_eV": -1.2}}, "states_at_the_fermi_level_per_eV_per_atom": 0.009, "mean_states_per_eV_per_atom_in_ranges_from_the_fermi_level": {"−1.5 to 0 eV": 0.38, "−0.3 to 0 eV": 0.004, "0 to 0.3 eV": 0.03, "0 to 1.5 eV": 0.13}, "shares_at_the_fermi_level_percent": {"As 4p": 68, "Tm 5d": 11, "As 4s": 10, "Se 4p": 7, "the rest": 4}, "states_at_the_fermi_level_per_eV_per_atom_of_its_element": {"Tm 5d": 0.003, "As 4s": 0.003, "As 4p": 0.018, "Se 4p": 0.002}}, "structure": {"cell": {"a": 17.257, "b": 3.85, "c": 3.88}, "sites": [["Tm", "4c", 0.1397, 0.25, 0.2358], ["As", "4c", 0.0015, 0.25, 0.7168], ["Se", "4c", 0.3124, 0.25, 0.2381]], "relaxed_in": "r²SCAN", "starting_structure": "a calculated one from the Materials Project"}, "ground_state": {"method": "r²SCAN", "program": "our DFT code", "energy_above_hull_meV_per_atom": 0, "magnetic_order_without_4f_moments": "none"}, "notes_on_the_results": {"notes": ["Part of Tm 5d lies far down, among the s bands, which pull its lower mark down to −12.1 eV, and can pull its centre too, which comes out at −3.79 eV, so neither is given as a value.", "Part of As 4p lies far down, among the s bands, which pull its lower mark down to −7.9 eV, and can pull its centre too, which comes out at −3.33 eV, so neither is given as a value.", "Within 1.5 eV of the Fermi level the density of states, per eV and atom and averaged over about 0.1 eV, is highest (0.76) at the lower end of that range. Within 1.5 eV of the Fermi level it is lowest (0.002) at −0.05 eV.", "The remaining notes are on the crystal's structure and ground state.", "The ground state's bands, in r²SCAN, touch or overlap only slightly, and that functional can close a real gap."]}, "run_times": {"this_property": ["Our DFT code, r²SCAN single point with density of states (12 atoms, 192 k-points, 1,156-point k-mesh for the density of states): 43 s on 16 vCPUs (AMD EPYC)."]}}